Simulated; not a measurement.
{"formula": "BiSb", "space_group": "P2/m", "property": "electric field gradients and quadrupole couplings", "method": {"name": "r²SCAN+rVV10", "program": "dft", "known_error": "In our tests on 74 crystals, 83 quadrupole couplings of various elements lay typically 10% from the measured ones, and within 25% four times in five, though small ones can be far off."}, "notes": ["The gradients are for atoms at rest. Vzz is the tensor's principal value of largest size. A coupling is the size of eQVzz/h, for the isotope's tabulated quadrupole moment Q (Stone, IAEA, INDC(NDS)-0833, 2021, and for Bi arXiv:2503.19488). The gradients are calculated with harder PAW data than usual, which can change the gradients at elements other than Bi by about a tenth.", "Spin–orbit coupling is left out, which can move the gradients at and beside Bi and Sb. In our tests it moved some heavy elements' by next to nothing, and Bi's in Bi₂Se₃ by over half."], "caution": "Some of these results are doubtful; see the notes after them.", "values": {"sites": {"Bi": {"Vzz_1e21_V_per_m2": -11.8, "asymmetry": 0.4, "Vzz_axis": "at 84° to its shortest bond (to Sb)", "isotope": "209Bi", "quadrupole_coupling_size_MHz": 120, "highest_NQR_line_MHz": 19.8}, "Sb": {"Vzz_1e21_V_per_m2": -7.49, "asymmetry": 0.83, "isotope": "121Sb", "quadrupole_coupling_size_MHz": 98.4, "highest_NQR_line_MHz": 26.7}}}, "structure": {"cell": {"a": 4.667, "b": 4.43, "c": 6.495, "beta": 94.9}, "sites": [["Bi", "2m", 0.0328, 0, 0.2367], ["Sb", "2n", 0.4676, 0.5, 0.2768]], "relaxed_in": "r²SCAN+rVV10", "starting_structure": "a calculated one from the Alexandria database"}, "ground_state": {"method": "r²SCAN+rVV10", "program": "dft", "energy_above_hull_meV_per_atom": 14, "magnetic_order": "none"}, "notes_on_the_results": {"notes": ["By Löwdin's projections, Bi's p orbital along the axis of Vzz holds 1.05 electrons, and the two across it 0.99 each on average. These counts move charge from anions to cations, so they compare only between sites with like neighbours, and to about 0.03 electron. In our tests an imbalance of under 0.2 electron followed the gradient poorly.", "At Sb, a coarser mesh of k-points may change the gradient by up to a quarter, or by 0.04 × 10²¹ V/m² where it is small.", "Where the asymmetry is near 1, Vzz's sign and axis say little.", "The remaining notes are on the crystal's structure and ground state.", "The crystal lies 14 meV per atom above another structure of this formula, one from the Materials Project in space group R3m."]}, "run_times": {"this_property": ["r²SCAN+rVV10 single point with electric field gradients, 2 runs (4 atoms, 800 eV cutoff): 41 s (3,042 k-points) and 1.8 min (7,448 k-points) on 16 vCPUs (AMD EPYC).", "r²SCAN+rVV10 single point (4 atoms, 1,584 k-points): 16 s on 16 vCPUs (AMD EPYC).", "Together these used 45 vCPU-minutes."]}}